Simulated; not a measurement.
{"formula": "CsScVBr6", "space_group": "P312", "property": "relaxed structure and formation energy", "method": {"name": "r²SCAN+U+rVV10 (U = 1 eV on V)", "program": "dft", "known_error": "On oxides and halides with a U in our tests, it missed measured formation enthalpies by 0.03 eV per atom and volumes by 2% on average. Its competing phases and elements may have used any of our builds. Put on one zero, their energies agreed within 0.13 meV per atom in nine of ten, but about one magnetic run in fifty ended in another state."}, "notes": ["A learned potential took the relaxation's first steps, and DFT finished it. No distortion of lower symmetry was looked for, except any that an order of spins or orbitals brings, so the crystal may be unstable against one.", "The hull is built from a list of measured and predicted phases of these elements, in the same method. Most of those were relaxed by a learned potential and then loosely by DFT, which in a few left the potential's cell as it was.", "The energies of the metals with a U, and of O₂, F₂ and Cl₂, each have a shift that is fitted to measured formation enthalpies.", "Our list of phases has no other structure of this formula, so none was compared.", "In our tests on five chlorides and bromides, the gap in r²SCAN with a U was up to 1.5 eV too narrow.", "r²SCAN+U+rVV10 can choose the wrong magnetic order, or give one to a crystal that really has none."], "caution": "Some of these results are doubtful; see the notes after them.", "values": {"formation_energy_eV_per_atom": -1.717, "energy_above_hull_meV_per_atom": 54, "band_gap_eV": 2.19, "gap_is_direct": false, "least_direct_gap_eV": 2.23, "density_g_per_cm3": 3.61, "volume_Å3_per_atom": 36.21, "magnetic_order": "ferromagnetic", "kind_of_order_is_decided_in_this_method": false, "net_moment_μB_per_formula_unit": 3.0, "dimensions_of_bonding": 3, "is_polar": false, "nearest_neighbours_Å": {"Sc–Br": 2.65, "V–Br": 2.65, "Cs–Br": 3.56}, "neighbours": {"Cs": "6 Br at 3.56 Å", "Sc": "6 Br at 2.65 Å [ScBr₆ octahedron, angles 85 to 95°]", "V": "6 Br at 2.65 Å [VBr₆ octahedron, angles 85 to 95°]", "Br": "1 V at 2.65 Å, 1 Sc at 2.65 Å (V–Br–Sc 95°) and 1 Cs at 3.56 Å"}, "shortest_distances_of_other_pairs_Å": {"Sc–V": 3.91}, "lowest_mixture_of_other_formulas": [{"formula": "Cs3Sc2Br9", "space_group": "P6_3/mmc", "share_of_atoms": 0.518, "formation_energy_eV_per_atom": -2.08, "structure_is_from": "the Materials Project"}, {"formula": "VBr2", "space_group": "P-3m1", "share_of_atoms": 0.333, "formation_energy_eV_per_atom": -1.209, "structure_is_from": "the Materials Project"}, {"formula": "ScBr3", "space_group": "R-3", "share_of_atoms": 0.148, "formation_energy_eV_per_atom": -1.954, "structure_is_by_analogy": true}], "energy_above_that_mixture_meV_per_atom": 54}, "structure": {"cell": {"a": 6.765, "c": 8.223}, "sites": [["Cs", "1a", 0, 0, 0], ["Sc", "1d", "1/3", "2/3", 0.5], ["V", "1f", "2/3", "1/3", 0.5], ["Br", "6l", 0.361, 0.0004, 0.3151]], "relaxed_in": "r²SCAN+U+rVV10 (U = 1 eV on V)", "before_relaxation": {"source": "a calculated one from the Alexandria database", "space_group": "P312", "cell": {"a": 6.866, "c": 8.328}, "sites": [["Cs", "1a", 0, 0, 0], ["Sc", "1d", "1/3", "2/3", 0.5], ["V", "1f", "2/3", "1/3", 0.5], ["Br", "6l", 0.3695, 0.0035, 0.317]]}}, "notes_on_the_results": {"notes": ["The lowest orders that were compared lie within 1 meV per magnetic atom of each other, so in this method the crystal would order only below about 10 K, if at all, unless other pairs of spins couple more strongly.", "Through its 6 Br, Sc shares edges with 3 V. Through its 6 Br, V shares edges with 3 Sc. That count leaves out Cs.", "The formation energy is relative to bcc Cs, hcp Sc (ferromagnetic in r²SCAN+rVV10, unlike the real metal; the moments lower that metal by about 40 meV per Sc atom), V's fitted energy and solid Br₂.", "The magnetic order is undecided, since the lowest states are too close to rank with confidence.", "Occupations of the d shells' natural orbitals, out of 1 for each spin, with U = 1 eV on V: V, majority 0.99 × 3, 0.17 × 2 and minority 0.13 × 2, 0.03 × 3.", "The band gap is indirect, from M to Γ. Both edges of the gap belong to the majority spin. The least direct gap within one spin lies at M."]}, "run_times": {"relaxation_and_ground_state": ["The learned potential PET-OMat, first guess at the structure, which DFT may not use (9 atoms): 6 s on 4 vCPUs (AMD EPYC).", "r²SCAN+U+rVV10 single point, 3 runs (9 atoms, spin-polarised): from 15 s (48 k-points, light settings) to 17 s (4×4×4 k-mesh, light settings) on 4 vCPUs (Intel Xeon), summing to 48 s.", "r²SCAN+U+rVV10 single point, 3 runs (18 atoms, spin-polarised, light settings): from 12 s to 15 s (both of those: 32 k-points) on 16 vCPUs, summing to 41 s.", "r²SCAN+U+rVV10 relaxation, 3 runs (spin-polarised): from 23 s (9 atoms, 150 k-points, 2 steps) to 26 s (9 atoms, 48 k-points, 6 steps) on 16 vCPUs (Intel Xeon), summing to 74 s.", "r²SCAN+U+rVV10 single point (9 atoms, 48 k-points, light settings): 24 s on 4 vCPUs (Intel Xeon).", "r²SCAN+U+rVV10 single point with band energies, 2 runs (9 atoms, 150 k-points, spin-polarised): 19 s (bands at 9 k-points) and 20 s (bands at 40 k-points) on 16 vCPUs (Intel Xeon).", "Together these used 46 vCPU-minutes."]}}